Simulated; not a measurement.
{"material": "amorphous SiO₂/largely crystalline HfO₂ with an oxide layer of Te, at 10.9×10¹⁴ cations/cm²", "family": "thinner and thicker dipole layers between amorphous silica and largely crystalline hafnia", "design": {"dopant": "Te", "codopant": null, "share": 50, "cations": 12}, "added_cations_1e14_per_cm2": {"Te": 10.88}, "method": "Learned potentials made this structure. NEP89 quenched the two films, and PET-MAD relaxed them, and then, with every mass set to 25 u, melted the middle of the stack at 5000 K, held it at 3200 K for 4.5 ps, cooled it to 1400 K in 9 ps and then to 100 K, and relaxed it. r²SCAN at 500 eV (PAW, Γ point, dipole correction) then relaxed it for up to 12 steps, towards 0.12 eV/Å. Atoms tagged 0 stayed where the potentials put them, and those tagged 2 moved as one body. The undoped stacks' and crystalline oxides' values were calculated beforehand in the DFT code, with the same PAW files. A threshold shift is the vacuum step of a blank, which is the same stack with a layer of HfO₂, less this stack's. The blank's layer has as many cations as this one. What HSE06 adds to the blank is taken from a blank with eight. No cell was tested for whether bonds still join the silica to the hafnia.", "check_against_measurements": "At this dose the method failed its check. With La, Al and Y, mean shifts from the blank were 0.37 V off, where predicting no shift gives 0.29, though the three came out in the measured order. From the stack with no layer, which wasn't the check's zero, they were 0.20 V off. The measured values were interpolated or scaled from other doses, and the other elements and quantities are unchecked at this one. No measured shift was compared for Te.", "limits": "There is no silicon channel, gate metal or fixed charge, and the layer was put at the interface by hand. The potentials have no explicit long-range electrostatics. PET-MAD's energies favour large dipoles more than r²SCAN's do, so it probably exaggerates differences between layers. The slab's free faces can set its gap. The melt's height is fixed by an assumed volume for each oxide, which the added thickness mostly repeats.", "note": "This is one small glass. Its step scatters from glass to glass by 0.6 to 1.2 V, depending on the layer, so only the mean of many is a prediction. A state's shares are as the DFT code divides it among the atoms, and another division would give other shares.", "zero_of_the_shifts": "The blank only adds HfO₂ to HfO₂, which should shift nothing, yet its vacuum step lies 0.41 ± 0.05 V from that of the stack with no layer, for an unknown cause. So the zero of these shifts is unsure by about that much, and those from the blank were mostly more negative than the measured ones.", "threshold_shift_of_all_cells_V": {"mean": -0.941, "standard_error": 0.08, "cells": 128, "mean_from_the_stack_with_no_layer": -0.531}, "r2SCAN": {"vacuum_step_hafnia_less_silica_eV": -0.222, "slab_gap_eV": 2.829, "highest_filled_state_shares": {"O": 0.73, "Si": 0.0, "Hf": 0.05, "Te": 0.22}, "lowest_empty_state_shares": {"O": 0.45, "Si": 0.01, "Hf": 0.01, "Te": 0.53}, "threshold_shift_V": -1.694, "largest_force_left_eV_per_angstrom": 0.097, "dopants": {"Te": {"effective_coordination_number": 3.22, "oxygen_bond_angstrom": 1.921, "share_of_its_oxygens_on_Si": 0.21, "share_of_its_oxygens_on_Hf": 0.42}}, "Si_O_Si_bridges": 44, "oxygens_on_one_Si": 8, "O_O_bonds": 0}, "structure_from_the_learned_potentials": {"cell_angstrom": [10.5, 10.5, 32.0], "elements": "O Si Si Si O O O Si O O O Si Si O Si O Si Si Si O Si O O Si O O O Si Si O O O O O Si O O Si O O Si O O O O Si O O Si O O O O Si O Si O O O Si Si O O Si O O O O O O O O O O O O O O O Hf O O O Hf O O O Hf O O Hf O Hf O O O O Hf O O O Hf O O Hf O O Hf Hf Hf O O O Hf O Hf O O O O O Hf Hf Hf Hf O O O Hf Hf O O Hf O O O Hf Hf Hf O Hf O O O O Te O O Te Te O Te O O Te Te O O O O O O O O O O O O O O O Te Te Te Te O O Te Te O", "tags": "001111000001101110010001101001100011101001111100110101001111100011011110122121111112121212212111211222211221211221212212121221111222122211212221111111111111111111111111111111111111", "positions_angstrom": [[3.377, 3.662, 6.058], [4.443, 4.417, 7.042], [7.35, 6.812, 9.054], [2.085, 0.258, 12.202], [7.359, 6.24, 10.588], [0.585, 7.003, 12.453], [4.053, 10.207, 8.506], [3.452, 9.07, 7.504], [10.32, 10.194, 5.871], [0.429, 7.787, 7.154], [9.6, 4.135, 7.369], [4.37, 6.993, 11.218], [4.3, 10.01, 10.108], [0.727, 4.237, 5.414], [2.177, 4.472, 15.025], [3.418, 3.827, 11.265], [0.388, 8.261, 11.457], [1.226, 7.245, 8.503], [0.24, 4.218, 8.488], [2.115, 5.714, 13.99], [5.361, 7.169, 6.986], [0.87, 9.965, 8.326], [9.397, 2.346, 5.38], [8.402, 9.112, 10.305], [0.762, 1.475, 10.072], [4.699, 8.564, 6.599], [8.028, 3.961, 11.956], [9.644, 3.925, 5.782], [10.428, 0.563, 9.001], [2.866, 6.537, 11.618], [9.122, 10.449, 9.767], [4.219, 6.012, 6.919], [7.773, 5.666, 8.014], [6.551, 6.678, 5.994], [0.518, 2.809, 11.114], [3.053, 0.014, 10.983], [10.273, 3.744, 9.94], [0.819, 9.331, 6.826], [2.793, 4.944, 16.418], [2.749, 7.837, 8.341], [1.814, 3.294, 6.26], [8.355, 8.09, 9.047], [3.048, 3.372, 14.105], [8.594, 2.388, 14.228], [1.888, 1.963, 12.163], [1.685, 5.784, 12.441], [6.019, 4.172, 6.649], [0.948, 5.666, 8.599], [5.774, 1.802, 11.406], [5.469, 0.574, 10.416], [9.992, 1.498, 7.748], [9.278, 8.43, 11.505], [1.41, 1.772, 5.85], [4.559, 4.171, 10.122], [2.364, 9.515, 6.375], [7.235, 5.285, 6.504], [8.203, 5.564, 18.95], [1.04, 4.342, 11.96], [0.776, 7.859, 9.955], [8.407, 2.536, 12.616], [3.278, 2.874, 12.58], [4.112, 3.984, 8.566], [5.928, 7.349, 8.514], [10.37, 1.303, 6.166], [5.769, 3.155, 10.488], [9.858, 2.177, 12.045], [1.483, 3.366, 7.858], [6.973, 9.172, 11.056], [4.407, 8.433, 10.483], [8.484, 4.338, 15.951], [4.867, 5.739, 10.321], [8.346, 4.826, 5.388], [5.608, 8.976, 19.324], [3.346, 5.236, 24.802], [10.344, 10.486, 24.799], [3.413, 9.761, 21.043], [6.844, 7.764, 24.612], [8.209, 8.058, 18.587], [2.51, 2.029, 20.481], [3.366, 8.208, 22.525], [1.964, 3.839, 22.702], [8.614, 1.308, 22.918], [5.31, 8.991, 22.414], [10.345, 3.762, 26.188], [0.374, 10.306, 20.17], [8.594, 2.469, 26.559], [7.484, 8.952, 16.209], [1.595, 1.099, 25.082], [4.254, 1.238, 16.531], [5.094, 7.721, 26.567], [3.346, 3.761, 26.184], [4.516, 6.476, 22.873], [5.097, 1.098, 25.082], [2.959, 7.204, 20.808], [1.695, 6.497, 23.006], [10.447, 2.306, 21.234], [3.344, 2.51, 24.598], [3.181, 5.289, 21.858], [4.588, 1.946, 12.531], [1.599, 4.909, 26.618], [3.345, 10.483, 24.796], [8.595, 6.354, 25.099], [1.594, 2.468, 26.552], [0.018, 7.592, 20.304], [10.416, 3.657, 22.638], [8.595, 10.165, 26.616], [10.346, 5.238, 24.806], [6.43, 7.133, 19.25], [10.344, 9.018, 26.194], [10.476, 0.24, 22.004], [6.762, 7.02, 21.101], [5.095, 2.468, 26.554], [10.338, 2.514, 24.6], [2.817, 5.866, 18.268], [5.096, 4.908, 26.617], [10.094, 6.734, 18.56], [10.336, 7.765, 24.613], [8.592, 7.722, 26.574], [1.344, 8.976, 22.22], [6.844, 2.512, 24.599], [4.455, 3.765, 21.932], [8.594, 1.102, 25.084], [7.363, 8.264, 22.511], [5.097, 6.35, 25.095], [6.846, 3.761, 26.187], [7.29, 9.905, 21.217], [1.664, 7.542, 18.339], [9.27, 9.095, 22.457], [1.805, 8.933, 19.948], [3.345, 9.017, 26.191], [6.847, 5.237, 24.804], [1.596, 10.164, 26.612], [10.451, 7.385, 22.314], [5.094, 10.164, 26.613], [1.592, 7.722, 26.566], [8.597, 4.91, 26.62], [0.894, 3.501, 19.722], [3.304, 2.22, 22.434], [6.845, 9.016, 26.193], [1.56, 1.1, 23.004], [1.595, 6.351, 25.096], [6.846, 10.484, 24.799], [3.343, 7.762, 24.61], [1.795, 2.438, 18.022], [0.616, 3.908, 15.099], [6.536, 8.671, 12.936], [5.835, 3.59, 16.433], [7.218, 1.233, 16.786], [5.784, 1.797, 15.641], [1.85, 0.157, 15.471], [9.832, 7.121, 16.534], [7.891, 3.656, 18.732], [6.229, 3.921, 13.838], [2.696, 4.669, 19.869], [7.892, 9.864, 17.854], [5.425, 10.221, 20.865], [8.669, 6.685, 23.003], [7.999, 6.26, 13.505], [5.323, 9.941, 13.286], [9.686, 9.925, 17.015], [7.515, 2.949, 20.435], [4.797, 6.248, 18.484], [2.581, 10.251, 18.48], [9.633, 3.008, 18.625], [1.023, 8.963, 15.321], [0.112, 4.912, 21.124], [8.406, 3.999, 22.874], [0.37, 1.155, 14.849], [0.672, 5.115, 18.371], [7.212, 1.564, 12.129], [0.896, 9.686, 12.028], [7.213, 2.633, 22.452], [3.264, 1.489, 18.73], [9.746, 2.75, 15.734], [8.706, 5.715, 11.888], [5.336, 7.179, 12.528], [2.657, 0.084, 13.72], [9.503, 8.63, 15.528], [6.74, 4.939, 15.243], [4.941, 1.173, 22.958]]}, "structure_after_r2SCAN": {"cell_angstrom": [10.5, 10.5, 32.0], "elements": "O Si Si Si O O O Si O O O Si Si O Si O Si Si Si O Si O O Si O O O Si Si O O O O O Si O O Si O O Si O O O O Si O O Si O O O O Si O Si O O O Si Si O O Si O O O O O O O O O O O O O O O Hf O O O Hf O O O Hf O O Hf O Hf O O O O Hf O O O Hf O O Hf O O Hf Hf Hf O O O Hf O Hf O O O O O Hf Hf Hf Hf O O O Hf Hf O O Hf O O O Hf Hf Hf O Hf O O O O Te O O Te Te O Te O O Te Te O O O O O O O O O O O O O O O Te Te Te Te O O Te Te O", "tags": "001111000001101110010001101001100011101001111100110101001111100011011110122121111112121212212111211222211221211221212212121221111222122211212221111111111111111111111111111111111111", "positions_angstrom": [[3.377, 3.662, 6.058], [4.443, 4.417, 7.042], [7.349, 6.81, 9.053], [2.059, 0.222, 12.173], [7.36, 6.208, 10.563], [0.584, 6.978, 12.427], [4.053, 10.207, 8.506], [3.452, 9.07, 7.504], [10.32, 10.194, 5.871], [0.429, 7.787, 7.154], [9.6, 4.135, 7.369], [4.368, 6.972, 11.228], [4.295, 9.981, 10.104], [0.727, 4.237, 5.414], [2.051, 4.3, 14.944], [3.417, 3.787, 11.219], [0.371, 8.238, 11.441], [1.226, 7.245, 8.503], [0.24, 4.218, 8.488], [2.042, 5.624, 14.001], [5.361, 7.169, 6.986], [0.87, 9.965, 8.326], [9.397, 2.346, 5.38], [8.393, 9.103, 10.297], [0.768, 1.479, 10.046], [4.699, 8.564, 6.599], [8.03, 3.942, 12.003], [9.644, 3.925, 5.782], [10.428, 0.563, 9.001], [2.88, 6.499, 11.651], [9.122, 10.44, 9.764], [4.219, 6.012, 6.919], [7.773, 5.666, 8.014], [6.551, 6.678, 5.994], [0.521, 2.8, 11.098], [3.041, -0.025, 10.962], [10.256, 3.727, 9.922], [0.819, 9.331, 6.826], [2.589, 4.588, 16.396], [2.749, 7.837, 8.341], [1.814, 3.294, 6.26], [8.35, 8.088, 9.03], [3.013, 3.294, 14.029], [8.52, 2.184, 14.168], [1.888, 1.924, 12.113], [1.676, 5.751, 12.443], [6.019, 4.172, 6.649], [0.948, 5.666, 8.599], [5.78, 1.779, 11.344], [5.472, 0.541, 10.372], [9.992, 1.498, 7.748], [9.263, 8.39, 11.479], [1.41, 1.772, 5.85], [4.568, 4.162, 10.114], [2.364, 9.515, 6.375], [7.235, 5.285, 6.504], [7.934, 4.995, 18.667], [1.054, 4.319, 11.905], [0.766, 7.842, 9.943], [8.399, 2.48, 12.577], [3.278, 2.819, 12.521], [4.112, 3.984, 8.566], [5.928, 7.349, 8.514], [10.37, 1.303, 6.166], [5.781, 3.142, 10.445], [9.867, 2.168, 12.03], [1.483, 3.366, 7.858], [6.964, 9.142, 11.045], [4.4, 8.405, 10.475], [8.296, 4.051, 15.887], [4.866, 5.729, 10.316], [8.346, 4.826, 5.388], [5.382, 8.348, 19.033], [3.036, 4.417, 24.476], [10.034, 9.666, 24.473], [3.098, 8.972, 20.752], [6.534, 6.944, 24.286], [7.955, 7.48, 18.168], [2.138, 1.272, 20.212], [3.04, 7.386, 22.176], [1.657, 3.032, 22.448], [8.313, 0.511, 22.602], [4.974, 8.185, 22.083], [10.035, 2.943, 25.862], [-0.016, 9.632, 19.855], [8.284, 1.649, 26.234], [7.295, 8.57, 15.872], [1.285, 0.28, 24.756], [4.0, 0.829, 16.162], [4.784, 6.902, 26.242], [3.036, 2.941, 25.859], [4.219, 5.672, 22.529], [4.787, 0.278, 24.756], [2.658, 6.377, 20.389], [1.424, 5.736, 22.673], [10.107, 1.642, 20.984], [3.034, 1.69, 24.273], [2.888, 4.451, 21.603], [4.583, 1.888, 12.456], [1.289, 4.089, 26.293], [3.035, 9.663, 24.47], [8.285, 5.535, 24.773], [1.284, 1.649, 26.227], [-0.313, 6.901, 19.947], [10.099, 2.943, 22.422], [8.285, 9.346, 26.29], [10.036, 4.419, 24.481], [6.221, 6.519, 18.939], [10.034, 8.198, 25.869], [10.116, -0.518, 21.717], [6.525, 6.339, 20.777], [4.785, 1.648, 26.228], [10.028, 1.694, 24.275], [2.592, 5.374, 18.308], [4.786, 4.088, 26.292], [9.822, 6.161, 18.161], [10.026, 6.946, 24.287], [8.282, 6.903, 26.248], [1.022, 8.178, 21.836], [6.534, 1.692, 24.274], [4.141, 2.924, 21.641], [8.284, 0.282, 24.759], [7.057, 7.522, 22.235], [4.787, 5.53, 24.77], [6.536, 2.941, 25.861], [6.939, 9.248, 21.029], [1.356, 6.994, 18.035], [8.967, 8.294, 22.101], [1.448, 8.322, 19.646], [3.035, 8.197, 25.865], [6.537, 4.417, 24.478], [1.286, 9.344, 26.287], [10.136, 6.542, 21.936], [4.784, 9.344, 26.288], [1.282, 6.902, 26.24], [8.287, 4.09, 26.294], [0.526, 2.869, 19.485], [2.978, 1.398, 22.151], [6.535, 8.196, 25.868], [1.239, 0.28, 22.681], [1.285, 5.532, 24.77], [6.536, 9.664, 24.473], [3.033, 6.942, 24.285], [1.432, 1.814, 17.771], [0.48, 3.738, 14.851], [6.53, 8.635, 12.924], [5.606, 3.154, 16.241], [6.825, 0.714, 16.687], [5.592, 1.354, 15.406], [1.684, -0.132, 15.382], [9.735, 6.706, 16.14], [7.536, 3.103, 18.516], [6.115, 3.877, 13.7], [2.398, 3.871, 19.631], [7.704, 9.333, 17.566], [5.098, 9.508, 20.613], [8.358, 5.899, 22.685], [8.008, 6.314, 13.405], [5.291, 9.882, 13.231], [9.506, 9.445, 16.758], [7.146, 2.457, 20.217], [4.597, 5.596, 18.285], [2.33, 9.694, 18.239], [9.256, 2.424, 18.439], [0.844, 8.734, 14.935], [-0.189, 4.289, 20.967], [8.084, 3.184, 22.654], [0.289, 0.974, 14.752], [0.367, 4.516, 18.18], [7.227, 1.519, 12.018], [0.848, 9.689, 11.944], [6.915, 1.841, 22.159], [2.94, 0.943, 18.503], [9.721, 2.551, 15.63], [8.708, 5.682, 11.853], [5.338, 7.161, 12.524], [2.598, -0.005, 13.681], [9.387, 8.241, 15.2], [6.509, 4.604, 15.296], [4.614, 0.332, 22.642]]}, "run_times": ["melt and quench of 2 cells with the learned potential PET-MAD, 64 runs (180 atoms): 2,871 to 10,060 s each on 4 vCPUs (AMD EPYC, Intel Xeon).", "r²SCAN relaxation, 128 runs (180 atoms): 181 to 1,734 s each on 16 vCPUs (AMD EPYC, Intel Xeon).", "HSE06 single point, 4 runs (180 atoms): 1,315 to 2,470 s each on 16 vCPUs (Intel Xeon)."]}